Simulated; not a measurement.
{"formula": "RuPd4Pt5", "space_group": "P4/mmm", "property": "magnetic moments under pressure", "method": {"name": "r²SCAN, from cells of slightly less and more volume with the shape and atoms relaxed, at 0 K", "program": "dft", "known_error": "In our tests of r²SCAN on three strongly magnetic metals, the net moment's fall with pressure was within 12% of the measured one in two of them, but three times too small in YFe₂, and in 29 crystals whose d ln m/d ln V was 1 or more, another meta-GGA found no magnetic order in half, and typically differed by a factor of two in the rest."}, "notes": ["The values leave out spin–orbit coupling."], "caution": "The crystal's structure or ground state is in some doubt; see the notes after the results.", "structure": {"cell": {"a": 2.754, "c": 19.682}, "sites": [["Ru", "1a", 0, 0, 0], ["Pd", "2g", 0, 0, 0.1972], ["Pd", "2g", 0, 0, 0.3996], ["Pt", "1d", 0.5, 0.5, 0.5], ["Pt", "2h", 0.5, 0.5, 0.0945], ["Pt", "2h", 0.5, 0.5, 0.299]], "relaxed_in": "r²SCAN", "starting_structure": "a calculated one from the Alexandria database"}, "values": {"log_moment_slope_with_log_volume": null, "hydrostatic_bulk_modulus_GPa": 234}, "ground_state": {"method": "r²SCAN", "program": "dft", "energy_above_hull_meV_per_atom": 10, "magnetic_order": "antiferromagnetic", "kind_of_order_is_decided_in_this_method": false}, "notes_on_the_results": {"notes": ["With 2% less and more volume (steps of 0.02 in ln V), and the shape and atoms relaxed, in the same magnetic order, the pressure changes by +4.93 and −4.43 GPa, which is a bulk modulus of 234 GPa. Each 1% of volume changes a by 0.29% and c by 0.41%.", "The moments are lost when squeezed, so no slope is given. From the squeezed cell to the stretched one, the integral of the spin density's size is 0.000, 0.127 and 0.176 μB per atom.", "The remaining notes are on the crystal's structure and ground state.", "The magnetic order is undecided, since the lowest states are too close to rank with confidence. DFT often gives a metal weak moments that the real one lacks, so this one's may not be real.", "The moments vanish in a run with spin–orbit coupling, so the magnetic order that is given may exist only without it."]}, "run_times": {"this_property": ["r²SCAN relaxation in a fixed cell, 9 runs (20 atoms, 324 k-points, spin-polarised): from 91 s to 4.9 min (both of those: 2 steps) on 16 vCPUs (Intel Xeon), summing to 24 min."]}}